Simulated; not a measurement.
{"capacitor": "A film of polar (Pca2₁) Hf₀.₅Zr₀.₅O₂ (001), 8 cation planes thick, at the polar bulk's lattice, between Ti-ended TiN(111) electrodes, with 1/2 N added for each outermost cation at the top face", "model": "It's a periodic stack at 0 K, which starts as one domain with abrupt, coherent interfaces, though the search may move their outermost anions. One slab of the electrode joins the film's top to the next image's bottom, which shorts the capacitor. The cell's area is 79.2 Å², each plane has 6 of the film's cations, and the electrodes are strained onto it. The alloy is one ordered arrangement, with the same composition in every layer, so its gap can differ from a random alloy's. Unless a change is named, the film starts stoichiometric, with each face ending in half of a plane of O, one for each outermost cation. Polarisation is counted from the cubic fluorite's, with every O kept between its two planes of cations.", "method": "Plane-wave PAW DFT in VASP 6.6.1 at 520 eV, with 2 irreducible k-points, Gaussian smearing of 0.15 eV and no spin. For each face the learned potential PET-MAD proposed structures, from a basin-hopping search of the registry and the outermost atoms' places, at one orientation of the electrode. Where it found several low ones, they were ranked by three DFT steps each, in a film of 6 cation planes whose middle was held as in the bulk. The whole stack's atoms and its third cell vector were then relaxed in r²SCAN+rVV10, with PET-MAD proposing the steps. Every other method is a single point on that structure. A barrier is the distance from the Fermi level to the film's band edge, extrapolated to its outermost cations along the straight line of the electrostatic potential at its middle's atoms, whose slope is the field. In a polar (001) fluorite that line is fitted with a tail from each face, which falls to 31% a plane, so its field is the one that the middle would have without the faces' distortions. r²SCAN+rVV10's edges are those of a crystal that repeats the film's middle, on a Γ-centred mesh and without spin–orbit coupling. Each other method's edges are those, moved by its difference from r²SCAN+rVV10 in the bulk. r²SCAN+rVV10, PBEsol, LDA and RPBE, whose gaps are too small, are each self-consistent in the whole stack, as is TASK, whose gap is wider. The values with HSE06's edges keep r²SCAN+rVV10's potential and Fermi level in the stack. The polarisation is the Berry phase of the crystal that repeats the middle, and the displacement field adds the electrons' response to the film's field, by PBEsol's optical permittivity. A layer's offset is null where it lacks a fifth or more of the bulk's anions. A contact is a pair within 1.2 times the sum of its covalent radii, and isn't a bond where anions lie between two metals.", "known_errors": "These ideal interfaces miss our marks against measured ones, which are rough, oxidised and full of defects. Our 52 barriers with HSE06's edges are a mean of 0.6 eV (28%) off, counting three that we couldn't calculate as wholly wrong, and their changes between electrodes 0.47 eV (94%), with 71% of signs right. In GaN the Fermi level always came out too near the valence band, by up to 1.2 eV. In our own tests, HSE06 in the whole stack differed from its edges alone by a mean of 0.15 eV, and by up to 0.7 (25%). An electrode twice as thick moved two stacks' barriers by up to 0.07 eV (3%), and Quantum ESPRESSO matched VASP's PBEsol barriers to a mean of 0.01 eV (under 1%). The barriers' changes on switching also miss our mark. Eight are a mean of 0.7 eV (130%) from measured ones, which is worse than guessing no change. SrRuO₃'s screening length on BaTiO₃ is 2.1 and 3.4 times two measured ones. An electrode twice as thick moved two stacks' changes by 0.05 eV (14 and 10%). The four built-in voltages that we checked against measurements were a mean of 1.3 V (about 190%) off, and two had the wrong sign. These energies have no measured values to be checked against. Faces of nearly the same energy can have very different barriers, and the search can miss a lower one. Between HfO₂, Hf₀.₅Zr₀.₅O₂ and ZrO₂ on one electrode, beyond the usual shift between those films, 30% of the barriers differed by over 0.25 eV (14% of their mean), and the worst by 2.5 eV, which can reverse the change on switching. So such a difference may come from the face that was found, and not from the film or electrode.", "numerical_checks": {"polarised_upwards": "The relaxation took 10 DFT points, and left a largest force of 0.055 eV/Å. With the faces' tails fitted, r²SCAN+rVV10's voltage across the film, as the top's barrier less the bottom's, is -0.60 V, where a plain line gives -0.53. A single point with spin ended with moments of up to 0.26 µB, on Ti, and an energy 0.052 eV a cell lower. A finer k-mesh moves PBEsol's barriers by up to 0.010 eV (0.2% of its gap), and the voltage across the film from -0.458 to -0.445 V (by 3%). Spin moves r²SCAN+rVV10's barriers by up to 0.063 eV (1.4% of its gap), and the voltage across the film from -0.603 to -0.521 V (by 14%).", "polarised_downwards": "The relaxation took 10 DFT points, and left a largest force of 0.029 eV/Å. With the faces' tails fitted, r²SCAN+rVV10's voltage across the film, as the top's barrier less the bottom's, is 0.82 V, where a plain line gives 0.63. A single point with spin ended with moments of up to 0.28 µB, on Ti, and an energy 0.089 eV a cell lower. A finer k-mesh moves PBEsol's barriers by up to 0.007 eV (0.2% of its gap), and the voltage across the film from 0.756 to 0.766 V (by 1%). Spin moves r²SCAN+rVV10's barriers by up to 0.021 eV (0.5% of its gap), and the voltage across the film from 0.817 to 0.797 V (by 2%)."}, "doubts": ["Some of these results are doubtful; see the notes after them."], "the_film's_bulk": {"lattice": "stress-free", "atoms_in_its_cell": 12, "that_cell's_r²SCAN+rVV10_edges_A": [5.245, 5.035, 5.057], "angles_deg": [90.0, 90.0, 90.0], "gaps_eV": {"r²SCAN+rVV10": 4.59, "PBEsol": 4.03, "LDA": 3.97, "RPBE": 4.14, "TASK": 5.33, "HSE06": 5.75}, "the_polar_phase's_r²SCAN+rVV10_polarisation_across_the_film_uC_per_cm2": 54.7, "its_PBEsol_optical_permittivity": 5.22}, "the_electrodes": {"crystal": "rock-salt TiN", "face": "Ti-ended TiN(111)", "r²SCAN+rVV10_bulk_a_b_c_A": [4.222, 4.222, 4.222], "principal_strains_to_fit_the_film_percent": [1.4, 1.2], "atomic_planes": 7, "atoms_in_its_first_plane": {"Ti": 10}}, "on_switching": {"about": "Each polarity has its own lowest interfaces, so these include any change in their bonding or registry, which a real electrode may not follow. The effective screening length is ε₀ times the barrier's change over the displacement field's, and is negative where that bonding outweighs the imperfect screening.", "the_bottom_electrode": {"electron_barrier_with_the_polarisation_pointing_away_less_towards_it_eV": {"r²SCAN+rVV10": 0.48, "PBEsol": 0.41, "LDA": 0.41, "RPBE": 0.44, "TASK": 0.55, "the_methods_agree_in_sign": "yes", "PBEsol_on_a_finer_k-mesh": 0.41, "r²SCAN+rVV10_with_spin": 0.42}, "r²SCAN+rVV10_effective_screening_length_A": 0.046}, "the_top_electrode": {"electron_barrier_with_the_polarisation_pointing_away_less_towards_it_eV": {"r²SCAN+rVV10": 0.94, "PBEsol": 0.8, "LDA": 0.8, "RPBE": 0.86, "TASK": 1.2, "the_methods_agree_in_sign": "yes", "PBEsol_on_a_finer_k-mesh": 0.8, "r²SCAN+rVV10_with_spin": 0.9}, "r²SCAN+rVV10_effective_screening_length_A": 0.091}, "built-in_voltage_as_the_top's_electron_barrier_less_the_bottom's_interpolated_to_no_displacement_field_V": {"r²SCAN+rVV10": 0.13, "PBEsol": 0.17, "LDA": 0.17, "RPBE": 0.14, "TASK": 0.07, "the_methods_agree_in_sign": "yes"}, "mean_of_the_two_electron_barriers_upwards_less_downwards_eV": {"r²SCAN+rVV10": -0.23, "PBEsol": -0.2, "LDA": -0.19, "RPBE": -0.21, "TASK": -0.33, "the_methods_agree_in_sign": "yes"}, "energy_polarised_upwards_less_downwards_J_per_m2": {"r²SCAN+rVV10": 0.03, "PBEsol": 0.0, "LDA": 0.0, "RPBE": -0.03, "the_methods_agree_in_sign": "too close to tell", "PBEsol_on_a_finer_k-mesh": 0.01, "r²SCAN+rVV10_with_spin": 0.03}, "r²SCAN+rVV10_voltage_on_the_top_electrode_that_would_make_both_equally_stable_to_first_order_V": -0.03}, "what_the_change_does": {"about": "These are against the same capacitor with no change. The changed face was searched afresh, so they include any change in its reconstruction or registry, which can outweigh a small change's own effect. The N comes from N₂ at 0 K, with no zero-point energy or correction of the molecule's binding.", "without_the_change": "It stays polar, with 90% of the bulk's polarisation across its middle, though at a face it became distorted.", "polarised_upwards": {"outcome": "It stays polar, with 89% of the bulk's polarisation across its middle.", "shift_of_the_top's_electron_barrier_eV": {"r²SCAN+rVV10": -0.14, "PBEsol": -0.07, "LDA": -0.07, "RPBE": -0.1, "TASK": -0.29, "the_methods_agree_in_sign": "yes"}, "energy_of_the_change_eV_for_each_atom_added": {"r²SCAN+rVV10": -3.8, "PBEsol": -3.51, "LDA": -3.88, "RPBE": -2.97, "the_methods_agree_in_sign": "yes", "PBEsol_on_a_finer_k-mesh": -3.5, "r²SCAN+rVV10_with_spin": -3.78}}, "polarised_downwards": {"outcome": "It stays polar, with 85% of the bulk's polarisation across its middle, though at a face it became distorted.", "shift_of_the_top's_electron_barrier_eV": {"r²SCAN+rVV10": 0.26, "PBEsol": 0.26, "LDA": 0.27, "RPBE": 0.26, "TASK": 0.28, "the_methods_agree_in_sign": "yes"}, "energy_of_the_change_eV_for_each_atom_added": {"r²SCAN+rVV10": -3.85, "PBEsol": -3.5, "LDA": -3.88, "RPBE": -2.92, "the_methods_agree_in_sign": "yes", "PBEsol_on_a_finer_k-mesh": -3.51, "r²SCAN+rVV10_with_spin": -3.84}}}, "polarised_upwards": {"outcome": "It stays polar, with 89% of the bulk's polarisation across its middle.", "between_the_outermost_cation_planes_A": 17.53, "barriers_at_the_bottom_and_top_eV": {"HSE06's edges on r²SCAN+rVV10's line-up": {"for_electrons": [1.27, 0.67], "for_holes": [4.47, 5.07]}, "r²SCAN+rVV10": {"for_electrons": [0.85, 0.25], "for_holes": [3.73, 4.33]}, "PBEsol": {"for_electrons": [0.7, 0.24], "for_holes": [3.31, 3.77]}, "LDA": {"for_electrons": [0.68, 0.23], "for_holes": [3.28, 3.73]}, "RPBE": {"for_electrons": [0.75, 0.22], "for_holes": [3.38, 3.91]}, "TASK": {"for_electrons": [1.05, 0.22], "for_holes": [4.26, 5.09]}, "PBEsol_on_a_finer_k-mesh": {"for_electrons": [0.7, 0.25], "for_holes": [3.31, 3.76]}, "r²SCAN+rVV10_with_spin": {"for_electrons": [0.79, 0.27], "for_holes": [3.79, 4.31]}}, "upward_field_in_the_film_MV_per_cm": {"r²SCAN+rVV10": -3.4, "PBEsol": -2.6, "LDA": -2.5, "RPBE": -3.0, "TASK": -4.7}, "r²SCAN+rVV10_in_the_middle": {"upward_polarisation_of_its_structure_at_no_field_uC_per_cm2": 48.6, "upward_displacement_field_uC_per_cm2": 47.0, "strain_across_the_film_percent": 0.2}, "r²SCAN+rVV10_cation_planes_from_the_bottom": {"height_A": [0.0, 2.49, 5.03, 7.56, 10.09, 12.63, 15.18, 17.53], "cations'_offset_above_their_layer's_anions_A": [null, 0.25, 0.26, 0.26, 0.26, 0.25, 0.22, null], "that_offset_in_the_bulk_A": [0.29, 0.29, 0.29, 0.29, 0.29, 0.29, 0.29, 0.29], "states_at_the_Fermi_level_per_eV_and_cation": [0.23, 0.014, 0.0023, 0.0012, 0.0074, 0.094, 0.16, 0.2], "nearest_phase_of_each_pair_of_neighbouring_layers": ["polar upwards", "polar upwards", "polar upwards", "polar upwards", "polar upwards", "polar upwards", "polar upwards, but distorted"], "cations'_mean_Bader_charge_e": [2.19, 2.67, 2.67, 2.67, 2.67, 2.66, 2.61, 2.27]}, "r²SCAN+rVV10_interfaces": {"bottom": {"outermost_cations_to_the_electrode's_first_plane_A": 2.77, "that_plane's_buckling_A": 0.16, "outermost_non-metals'_heights_beyond_those_cations_A": {"O": [1.38, 1.43, 1.48, 1.49, 1.63, 1.65]}, "contacts_from_the_film_to_the_electrode": [{"pair": "O–Ti", "per_nm2": 22.7, "shortest_and_mean_A": [2.07, 2.16]}, {"pair": "Zr–Ti", "per_nm2": 13.9, "shortest_and_mean_A": [2.89, 3.46]}, {"pair": "Hf–Ti", "per_nm2": 12.6, "shortest_and_mean_A": [2.92, 3.39]}], "Bader_charge_of_the_electrode's_nearer_half_e_per_nm2": 6.07, "outermost_non-metals'_mean_Bader_charges_e": {"O": -1.4}, "search": "PET-MAD relaxed 192 structures, and DFT tried 4. In J/m² over the chosen one they had 0.05, 0.00, 0.08, 0.08 in r²SCAN+rVV10, roughly, and -0.01, 0.00, 0.02, 0.09 on PET-MAD."}, "top": {"outermost_cations_to_the_electrode's_first_plane_A": 2.65, "that_plane's_buckling_A": 0.26, "outermost_non-metals'_heights_beyond_those_cations_A": {"N": [1.29, 1.29, 1.3], "O": [1.25, 1.39, 1.44, 1.51, 1.52, 1.52]}, "contacts_from_the_film_to_the_electrode": [{"pair": "O–Ti", "per_nm2": 22.7, "shortest_and_mean_A": [2.03, 2.17]}, {"pair": "N–Ti", "per_nm2": 11.4, "shortest_and_mean_A": [2.06, 2.15]}, {"pair": "Zr–Ti", "per_nm2": 11.4, "shortest_and_mean_A": [2.87, 3.14]}, {"pair": "Hf–Ti", "per_nm2": 12.6, "shortest_and_mean_A": [2.9, 3.4]}], "the_film_is_reconstructed_here": "Its atoms under the outermost cations lie up to 0.8 Å from the bulk's sites.", "Bader_charge_of_the_electrode's_nearer_half_e_per_nm2": 9.42, "outermost_non-metals'_mean_Bader_charges_e": {"N": -1.82, "O": -1.38}, "search": "PET-MAD relaxed 192 structures, and DFT tried 2. In J/m² over the chosen one they had 0.00, 0.13 in r²SCAN+rVV10, roughly, and 0.00, 0.23 on PET-MAD."}}, "r²SCAN+rVV10_structure": {"formula": "O96Hf24Zr24N33Ti40", "cell_A": [[5.245, 0.0, 0.0], [0.005, 15.105, 0.0], [-1.57, 4.595, 30.053]], "only_these_atoms_are_printed": "those from 0.7 Å inside the outermost cations' planes to 3.7 Å outside", "atoms_x_y_z_A": "Ti 3.40 12.02 -2.85; Ti 0.79 10.51 -2.82; Ti 0.72 13.55 -2.81; Ti 0.76 4.50 -2.78; Ti 3.28 15.05 -2.77; Ti 3.41 2.92 -2.76; Ti 0.67 1.47 -2.74; Ti 3.37 5.96 -2.72; Ti 3.31 9.01 -2.71; Ti 0.76 7.48 -2.69; O 1.68 12.05 -1.65; O 4.31 10.60 -1.63; O 1.44 14.99 -1.49; O 4.22 1.32 -1.48; O 4.10 13.56 -1.43; O 1.45 9.08 -1.38; Hf 5.10 15.00 -0.05; Zr 2.56 2.42 -0.04; Zr 2.54 7.50 -0.03; Hf 5.18 4.91 -0.01; Hf 5.21 9.85 0.04; Zr 2.60 12.52 0.09; Hf 4.87 12.30 17.44; Hf 4.99 2.33 17.45; Hf 0.16 7.48 17.51; Zr 2.46 5.38 17.53; Zr 2.49 9.61 17.58; Zr 2.58 15.10 17.66; O 3.66 10.90 18.78; N 0.85 5.94 18.82; N 3.55 1.51 18.82; N 0.85 9.07 18.83; O 3.59 13.61 18.92; O 0.96 0.03 18.97; O 0.88 12.14 19.04; O 0.83 2.95 19.05; O 3.49 4.41 19.05; Ti 1.83 7.55 20.03; Ti 4.49 9.09 20.13; Ti 4.47 5.96 20.14; Ti 1.73 10.54 20.18; Ti 4.42 0.04 20.19; Ti 1.87 1.50 20.19; Ti 1.70 4.57 20.20; Ti 4.30 2.96 20.22; Ti 1.80 13.57 20.25; Ti 4.38 12.11 20.29"}}, "polarised_downwards": {"outcome": "It stays polar, with 85% of the bulk's polarisation across its middle, though at a face it became distorted.", "between_the_outermost_cation_planes_A": 17.49, "barriers_at_the_bottom_and_top_eV": {"HSE06's edges on r²SCAN+rVV10's line-up": {"for_electrons": [0.79, 1.61], "for_holes": [4.94, 4.12]}, "r²SCAN+rVV10": {"for_electrons": [0.37, 1.19], "for_holes": [4.2, 3.39]}, "PBEsol": {"for_electrons": [0.29, 1.04], "for_holes": [3.72, 2.96]}, "LDA": {"for_electrons": [0.27, 1.03], "for_holes": [3.68, 2.93]}, "RPBE": {"for_electrons": [0.3, 1.08], "for_holes": [3.82, 3.04]}, "TASK": {"for_electrons": [0.5, 1.42], "for_holes": [4.81, 3.89]}, "PBEsol_on_a_finer_k-mesh": {"for_electrons": [0.29, 1.05], "for_holes": [3.72, 2.96]}, "r²SCAN+rVV10_with_spin": {"for_electrons": [0.37, 1.17], "for_holes": [4.21, 3.41]}}, "upward_field_in_the_film_MV_per_cm": {"r²SCAN+rVV10": 4.7, "PBEsol": 4.3, "LDA": 4.3, "RPBE": 4.5, "TASK": 5.3}, "r²SCAN+rVV10_in_the_middle": {"upward_polarisation_of_its_structure_at_no_field_uC_per_cm2": -46.7, "upward_displacement_field_uC_per_cm2": -44.5, "strain_across_the_film_percent": 0.3}, "r²SCAN+rVV10_cation_planes_from_the_bottom": {"height_A": [0.0, 2.31, 4.82, 7.36, 9.89, 12.43, 14.97, 17.49], "cations'_offset_above_their_layer's_anions_A": [null, -0.17, -0.25, -0.25, -0.25, -0.25, -0.23, null], "that_offset_in_the_bulk_A": [-0.29, -0.29, -0.29, -0.29, -0.29, -0.29, -0.29, -0.29], "states_at_the_Fermi_level_per_eV_and_cation": [0.34, 0.054, 0.012, 0.0009, 0.00013, 0.00039, 0.0044, 0.062], "nearest_phase_of_each_pair_of_neighbouring_layers": ["distorted", "polar downwards", "polar downwards", "polar downwards", "polar downwards", "polar downwards", "polar downwards"], "cations'_mean_Bader_charge_e": [1.97, 2.54, 2.64, 2.67, 2.67, 2.67, 2.67, 2.51]}, "r²SCAN+rVV10_interfaces": {"bottom": {"outermost_cations_to_the_electrode's_first_plane_A": 2.64, "that_plane's_buckling_A": 0.18, "outermost_non-metals'_heights_beyond_those_cations_A": {"O": [1.25, 1.27, 1.28, 1.29, 1.44, 1.54]}, "contacts_from_the_film_to_the_electrode": [{"pair": "O–Ti", "per_nm2": 22.7, "shortest_and_mean_A": [2.08, 2.18]}, {"pair": "Hf–Ti", "per_nm2": 12.6, "shortest_and_mean_A": [2.87, 3.27]}, {"pair": "Zr–Ti", "per_nm2": 13.9, "shortest_and_mean_A": [2.89, 3.37]}], "the_film_is_reconstructed_here": "Its atoms under the outermost cations lie up to 0.9 Å from the bulk's sites.", "Bader_charge_of_the_electrode's_nearer_half_e_per_nm2": 5.91, "outermost_non-metals'_mean_Bader_charges_e": {"O": -1.41}, "search": "PET-MAD relaxed 192 structures, and DFT tried 4. In J/m² over the chosen one they had 0.00, 0.08, 0.08, 0.11 in r²SCAN+rVV10, roughly, and 0.00, 0.01, 0.04, 0.08 on PET-MAD."}, "top": {"outermost_cations_to_the_electrode's_first_plane_A": 2.78, "that_plane's_buckling_A": 0.15, "outermost_non-metals'_heights_beyond_those_cations_A": {"N": [1.43, 1.45, 1.48], "O": [1.52, 1.53, 1.57, 1.62, 1.63, 1.64]}, "contacts_from_the_film_to_the_electrode": [{"pair": "O–Ti", "per_nm2": 22.7, "shortest_and_mean_A": [2.07, 2.14]}, {"pair": "N–Ti", "per_nm2": 11.4, "shortest_and_mean_A": [2.08, 2.14]}, {"pair": "Zr–Ti", "per_nm2": 11.4, "shortest_and_mean_A": [2.97, 3.35]}, {"pair": "Hf–Ti", "per_nm2": 11.4, "shortest_and_mean_A": [2.99, 3.38]}], "Bader_charge_of_the_electrode's_nearer_half_e_per_nm2": 10.05, "outermost_non-metals'_mean_Bader_charges_e": {"N": -1.78, "O": -1.38}, "search": "Of 192 structures relaxed on PET-MAD, no other was distinct and low enough to try in DFT."}}, "r²SCAN+rVV10_structure": {"formula": "O96Hf24Zr24N33Ti40", "cell_A": [[5.245, 0.0, 0.0], [0.005, 15.105, 0.0], [1.024, 0.534, 30.014]], "only_these_atoms_are_printed": "those from 0.7 Å inside the outermost cations' planes to 3.7 Å outside", "atoms_x_y_z_A": "N 2.85 7.51 -3.70; N 0.19 9.03 -3.69; Ti 3.73 15.09 -2.73; Ti 1.07 1.49 -2.70; Ti 1.09 13.58 -2.67; Ti 3.65 3.02 -2.67; Ti 1.10 7.55 -2.65; Ti 3.75 5.97 -2.63; Ti 1.02 4.55 -2.59; Ti 3.70 9.00 -2.59; Ti 3.58 12.04 -2.58; Ti 1.05 10.56 -2.55; O 1.96 15.09 -1.54; O 4.54 1.50 -1.44; O 4.44 13.75 -1.29; O 1.86 3.08 -1.28; O 1.89 12.07 -1.27; O 4.51 4.33 -1.25; Zr 2.72 4.96 -0.13; Hf 0.16 12.40 -0.04; Zr 2.71 10.05 -0.03; Hf 0.18 2.72 -0.01; Hf 0.08 7.67 0.02; Zr 3.05 14.99 0.18; Zr 2.73 2.53 17.42; Hf 0.06 15.05 17.43; Hf 0.04 10.13 17.43; Zr 2.64 7.45 17.43; Hf 0.22 5.09 17.55; Zr 2.95 12.60 17.66; N 1.23 6.52 18.92; N 3.92 11.06 18.94; N 3.90 14.12 18.97; O 3.93 5.00 19.01; O 1.23 3.52 19.01; O 1.33 12.58 19.06; O 1.16 0.53 19.10; O 1.13 9.61 19.12; O 3.77 2.02 19.12; Ti 4.76 12.59 20.21; Ti 2.12 5.07 20.22; Ti 4.80 6.53 20.24; Ti 2.16 11.06 20.25; Ti 2.16 14.13 20.26; Ti 2.00 8.01 20.27; Ti 4.64 0.43 20.30; Ti 4.71 3.53 20.30; Ti 4.68 9.68 20.32; Ti 2.04 2.02 20.35"}}, "notes_on_the_results": {"doubts": ["With the film polarised upwards, in r²SCAN+rVV10 a band edge at a face is within 0.3 eV of the Fermi level or past it, so carriers may spill into the film and screen it more than they would with the true gap.", "With the film polarised upwards, the top face's electron barrier hardly rises from PBEsol to r²SCAN+rVV10, though the gap does, so electrons in the film probably pin it, and its value with HSE06's edges may be too high."]}, "run_times": ["r²SCAN+rVV10 relaxation of the film's bulk crystal in VASP (12 atoms): 974 s on 32 vCPUs (AMD EPYC).", "r²SCAN+rVV10, PBEsol, LDA, RPBE, TASK band edges of the film's bulk crystal in VASP (12 atoms): 110 s on 32 vCPUs (AMD EPYC).", "HSE06 band edges of the film's bulk crystal in VASP (12 atoms): 2,856 s on 32 vCPUs (AMD EPYC).", "r²SCAN+rVV10 Berry phases and PBEsol optical permittivity of the film's bulk crystal in VASP (12 atoms): 1,084 s on 32 vCPUs (AMD EPYC).", "r²SCAN+rVV10 relaxation of an electrode's bulk crystal in VASP (8 atoms): 752 s on 16 vCPUs (AMD EPYC).", "r²SCAN+rVV10 relaxation and single points of a molecule in VASP (2 atoms): 178 s on 16 vCPUs (AMD EPYC).", "search for an interface's structure with the learned potential PET-MAD, 4 runs (142 to 145 atoms): 553 to 887 s each on 32 vCPUs (AMD EPYC, Intel Xeon).", "first relaxation of a capacitor with the learned potential PET-MAD, 12 runs (178 to 217 atoms): 18 to 47 s each on 8 vCPUs (AMD EPYC, Intel Xeon).", "r²SCAN+rVV10 relaxation of a capacitor in VASP, with steps from PET-MAD, 13 runs (178 to 217 atoms): 3,112 to 9,602 s each on 32 vCPUs (AMD EPYC, Intel Xeon).", "r²SCAN+rVV10 single point of a capacitor in VASP, with Bader charges by critic2, 3 runs (214 to 217 atoms): 2,367 to 2,504 s each on 32 vCPUs (AMD EPYC, Intel Xeon).", "PBEsol, LDA, RPBE single points of a capacitor in VASP, 3 runs (214 to 217 atoms): 2,510 to 2,857 s each on 32 vCPUs (AMD EPYC, Intel Xeon).", "PBEsol single point of a capacitor in VASP, 3 runs (214 to 217 atoms): 3,215 to 3,696 s each on 32 vCPUs (AMD EPYC).", "r²SCAN+rVV10 single point of a capacitor with spin in VASP, 3 runs (214 to 217 atoms): 4,097 to 5,934 s each on 32 vCPUs (AMD EPYC).", "TASK single point of a capacitor in VASP, 3 runs (214 to 217 atoms): 1,863 to 2,221 s each on 32 vCPUs (AMD EPYC).", "r²SCAN+rVV10 band edges and Berry phase of a crystal that repeats the film's middle in VASP, 3 runs (12 atoms): 80 to 186 s each on 32 vCPUs (AMD EPYC)."]}